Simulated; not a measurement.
{"formula": "Sr2P2S6", "space_group": "P2_1/c", "property": "vacancy", "of": {"defect": "Sr vacancy", "charge": 0}, "method": {"name": "r²SCAN supercell, relaxed in a fixed cell", "program": "dft", "known_error": "In 25 pure metals the vacancy's energy was 0.3 eV from the measured one on average and up to 1.1 eV off, and five vacancies other than O's in compounds with a gap were 0.2 to 1.1 eV too low; no alloy or metallic compound was checked, and of magnetic compounds only two oxides, whose O vacancies were 0.3 and 0.9 eV too high."}, "notes": ["It is in a supercell of 60 atoms that repeats every 10.2 Å.", "In the compound the chemical potential of Sr is at most its element's, and wherever it is lower, the vacancy costs less by as much.", "Only the neutral defect was calculated, though in a crystal with a gap a charged one may cost less.", "The remaining notes are on the crystal's structure and ground state.", "The gap in r²SCAN is typically 20 to 30% too narrow, by our tests."], "caution": "Some of these results are doubtful; see the notes after them.", "values": {"formation_energy_with_its_atom_put_in_its_element_eV": 8.24, "element_as": "fcc Sr (space group Fm-3m, ferromagnetic in r²SCAN, unlike the real metal; the moments lower that metal by about 8 meV per Sr atom)", "change_of_net_moment_muB": 0.0}, "structure": {"cell": {"a": 6.717, "b": 7.632, "c": 11.436, "beta": 124.27}, "sites": [["Sr", "4e", 0.2092, 0.1132, 0.2493], ["P", "4e", 0.1285, 0.6071, 0.0655], ["S", "4e", 0.0894, 0.2025, 0.9415], ["S", "4e", 0.2794, 0.688, 0.9633], ["S", "4e", 0.3602, 0.5037, 0.2589]], "relaxed_in": "r²SCAN", "starting_structure": "a calculated one from the Materials Project"}, "ground_state": {"method": "r²SCAN", "program": "dft", "energy_above_hull_meV_per_atom": 0, "magnetic_order": "none"}, "notes_on_the_results": {"notes": ["With no atom moved, it would take 8.55 eV in a run without spin, and perhaps far less with spin.", "Relaxing moves the nearest atoms: 8 S by between 1.26 Å inwards and 0.16 Å outwards; 1 P by 0.07 Å inwards. The distances that shorten by 0.4 Å or more, to under 3.6 Å, are 1 S–S from 3.41 to 2.15 Å and 1 S–S from 4.31 to 3.60 Å.", "The crystal's gap in r²SCAN is 3.55 eV, and the vacancy leaves 2.0 empty states in it, about 2.1 eV above the valence band, and 4.0 empty states in it, about 2.9 eV above the valence band.", "A learned potential (PET-OMat) gave DFT its first guess, and found no other low minimum by pushing the atoms around this vacancy. Four further starting structures for DFT had a new bond between two of the vacancy's anions. One of those gave the lowest form. Also relaxed: the same site from its first guess, 0.14 eV higher (its largest move is S's 0.13 Å); the same site from a starting structure with bonded anions, 0.20 eV higher (its largest move is S's 1.20 Å and its shortest new contact is S–S at 2.15 Å); the same site from a starting structure with bonded anions, 0.33 eV higher (its largest move is S's 1.29 Å and its shortest new contact is S–S at 2.14 Å)."]}, "run_times": {"this_property": ["The learned potential PET-OMat, relaxations of a supercell with a vacancy (59 atoms, 1 defect position): 32 s on 16 vCPUs (AMD EPYC).", "r²SCAN relaxation in a fixed cell, 7 runs (6 k-points): from 19 s (59 atoms, 5 steps) to 72 s (59 atoms, spin-polarised, 5 steps) on 16 vCPUs (AMD EPYC), summing to 4.6 min.", "r²SCAN single point, 16 runs (59 atoms): from 15 s (6 k-points) to 65 s (18 k-points, spin-polarised) on 16 vCPUs (AMD EPYC), summing to 8.0 min.", "r²SCAN single point, 2 runs (20 atoms): 10 s (18 k-points) and 27 s (54 k-points) on 4 vCPUs (AMD EPYC).", "Together these used 3.5 vCPU-hours.", "Its runs, timed or not, include those on the perfect crystal, but not any shared ones behind its element's energy."]}}